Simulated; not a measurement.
{"formula": "Pd5Pt4Ga4", "space_group": "I4/m", "property": "relaxed structure and formation energy", "method": {"name": "r²SCAN", "program": "our DFT code", "known_error": "On alloys and other crystals with few anions or none in our tests, it missed measured formation enthalpies by 0.05 eV per atom and volumes by 1.5% on average. Its competing phases and elements may have used any of our builds. Put on one zero, their energies agreed within 0.13 meV per atom in nine of ten, but about one magnetic run in fifty ended in another state."}, "notes": ["A learned potential took the relaxation's first steps, and DFT finished it. No distortion of lower symmetry was looked for, except any that an order of spins or orbitals brings, so the crystal may be unstable against one.", "The values with spin–orbit coupling rest on a further run, with no atom moved. All the others leave it out. In our tests on six compounds, our DFT code and VASP differed by 0.01 eV per atom on average in the coupling's effect on the formation energy.", "The hull is built from a list of measured and predicted phases of these elements, in the same method. Most of those were relaxed by a learned potential and then loosely by DFT, which in a few left the potential's cell as it was.", "In our tests the cohesive energies of 22 transition metals missed by 0.4 eV per atom on average, and a compound carries its elements' errors in proportion.", "The states at the Fermi level are averaged over about 0.1 eV.", "A label such as Pd1 counts that element's sites, in the structure's order.", "The formation energy is relative to fcc Pd (ferromagnetic in r²SCAN, unlike the real metal; the moments lower that metal by about 10 meV per Pd atom), fcc Pt and α-Ga.", "Our list of phases has no other structure of this formula, so none was compared."], "structure": {"cell": {"a": 9.755, "c": 4.046}, "sites": [["Pd", "2a", 0, 0, 0], ["Pd", "8h", 0.3164, 0.4001, 0], ["Pt", "8h", 0.1061, 0.6055, 0], ["Ga", "8h", 0.1058, 0.238, 0]], "relaxed_in": "r²SCAN", "before_relaxation": {"source": "a calculated one from the Alexandria database", "space_group": "I4/m", "cell": {"a": 9.867, "c": 4.068}, "sites": [["Pd", "2a", 0, 0, 0], ["Pd", "8h", 0.3154, 0.4013, 0], ["Pt", "8h", 0.1053, 0.6048, 0], ["Ga", "8h", 0.1058, 0.2372, 0]]}}, "values": {"formation_energy_eV_per_atom": -0.565, "energy_above_hull_meV_per_atom": 33, "cohesive_energy_eV_per_atom": 4.76, "band_gap_eV": 0.0, "states_at_fermi_level_per_eV_per_atom": 0.36, "unenhanced_sommerfeld_coefficient_mJ_per_K2_per_mol_of_atoms": 0.86, "density_g_per_cm3": 13.73, "volume_Å3_per_atom": 14.81, "magnetic_order": "none", "formation_energy_with_spin_orbit_eV_per_atom": -0.544, "band_gap_with_spin_orbit_eV": 0.0, "states_at_fermi_level_with_spin_orbit_per_eV_per_atom": 0.38, "dimensions_of_bonding": 3, "is_polar": false, "nearest_neighbours_Å": {"Pt–Ga": 2.53, "Pd–Ga": 2.54}, "neighbours": {"Pd1": "4 Ga at 2.54 Å and 8 Pd at 2.87 Å [cuboctahedron]", "Pd2": "5 Ga (2 at 2.55, 1 at 2.59 and 2 at 2.90 Å), 4 Pt (1 at 2.87, 2 at 2.89 and 1 at 2.97 Å) and 4 Pd (2 at 2.87 and 2 at 2.88 Å)", "Pt": "4 Ga (2 at 2.53, 1 at 2.57 and 1 at 3.10 Å), 4 Pd (1 at 2.87, 2 at 2.89 and 1 at 2.97 Å) and 5 Pt (4 at 2.89 and 1 at 2.92 Å)", "Ga": "4 Pt (2 at 2.53, 1 at 2.57 and 1 at 3.10 Å) and 6 Pd at 2.54 to 2.90 Å"}, "shortest_distances_of_other_pairs_Å": {"Ga–Ga": 3.47}, "lowest_mixture_of_other_formulas": [{"formula": "PdPtGa", "space_group": "Pnma", "share_of_atoms": 0.608, "formation_energy_eV_per_atom": -0.641, "structure_is_from": "Alexandria"}, {"formula": "Pd13Ga5", "space_group": "C2/m", "share_of_atoms": 0.252, "formation_energy_eV_per_atom": -0.558, "structure_is_from": "the Materials Project"}, {"formula": "Pt3Ga", "space_group": "P4/mbm", "share_of_atoms": 0.14, "formation_energy_eV_per_atom": -0.48, "structure_is_from": "the Materials Project"}], "energy_above_that_mixture_meV_per_atom": 33}, "notes_on_the_results": {"notes": ["The relaxed crystal is itself among the listed phases, one from Alexandria.", "No lower state came from starting with parallel spins."]}, "run_times": {"relaxation_and_ground_state": ["The learned potential PET-MAD, first guess at the structure, which DFT may not use (13 atoms): 11 s on 4 vCPUs (AMD EPYC).", "Our DFT code, r²SCAN single point, 4 runs (13 atoms): from 11 s (160 k-points, light settings) to 20 s (160 k-points, spin-polarised, light settings) on 4 vCPUs (AMD EPYC), summing to 64 s.", "Our DFT code, r²SCAN single point (13 atoms, 648 k-points): 15 s on 16 vCPUs (AMD EPYC).", "Our DFT code, r²SCAN relaxation (13 atoms, 192 k-points, 5 steps): 12 s on 16 vCPUs (AMD EPYC).", "Our DFT code, r²SCAN single point with band energies (13 atoms, 320 k-points, bands at 166 k-points): 16 s on 16 vCPUs (AMD EPYC).", "Our DFT code, r²SCAN single point with density of states (13 atoms, 162 k-points, 1,296-point k-mesh for the density of states): 15 s on 16 vCPUs (AMD EPYC).", "Our DFT code, r²SCAN+SOC single point with density of states (13 atoms, 162 k-points, 1,296-point k-mesh for the density of states): 61 s on 16 vCPUs (AMD EPYC).", "Together these used 37 vCPU-minutes."]}}